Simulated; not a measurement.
{"formula": "Ca2MgAl2Si3O12", "space_group": "P-1", "property": "surface energy and band edges", "of": {"face": "(1 0 0)", "termination": "2 O, with MgAlO2 at 0.50 Å beneath it as cut"}, "method": {"name": "r²SCAN on a slab, with HSE06 for the band edges that are marked so", "program": "dft", "known_error": "In our tests on ten faces, ionisation energies were on average 0.4 eV off in HSE06 and 0.8 in r²SCAN, and up to 1.1 and 1.7 too low (MgO), and seven faces' affinities 0.3 and 0.4 eV off on average, and up to 0.9 and 1.2; the surface energy is untested."}, "notes": ["The band edges are the crystal's own, and leave out the face's states in the gap.", "The slab is bare and stoichiometric. A learned potential (PET-OMat) chose its cut and starting positions, from which r²SCAN relaxed it, with its middle held. A reconstruction may have been missed.", "The remaining notes are on the crystal's structure and ground state.", "The gap in r²SCAN is typically 20 to 30% too narrow, by our tests."], "caution": "The crystal's structure or ground state is in some doubt; see the notes after the results.", "structure": {"cell": {"a": 6.505, "b": 6.546, "c": 10.558, "alpha": 78.29, "beta": 77.72, "gamma": 84.21}, "sites": [["Ca", "2i", 0.1887, 0.3094, 0.3766], ["Ca", "2i", 0.1953, 0.2963, 0.8707], ["Mg", "2i", 0.4049, 0.0947, 0.1257], ["Al", "2i", 0.314, 0.6105, 0.6079], ["Al", "2i", 0.4115, 0.0844, 0.6212], ["Si", "2i", 0.1147, 0.8113, 0.3624], ["Si", "2i", 0.1221, 0.7996, 0.8608], ["Si", "2i", 0.3076, 0.6238, 0.1139], ["O", "2i", 0.1096, 0.1059, 0.0896], ["O", "2i", 0.1233, 0.096, 0.5943], ["O", "2i", 0.1234, 0.6821, 0.2411], ["O", "2i", 0.1269, 0.6518, 0.7529], ["O", "2i", 0.1574, 0.6303, 0.4877], ["O", "2i", 0.1737, 0.6324, 0.9956], ["O", "2i", 0.2997, 0.9739, 0.3239], ["O", "2i", 0.3054, 0.9663, 0.806], ["O", "2i", 0.3885, 0.3903, 0.1647], ["O", "2i", 0.395, 0.3516, 0.6534], ["O", "2i", 0.4769, 0.7989, 0.0698], ["O", "2i", 0.4806, 0.8192, 0.5636]], "relaxed_in": "r²SCAN", "starting_structure": "a calculated one from the Materials Project", "slab": {"atoms": 120, "thickness_A": 19.0, "surface_cell": {"a": 6.55, "b": 10.56, "gamma": 78.3}}}, "values": {"surface_energy_J_per_m2": 1.02, "ionisation_energy_eV": 7.78, "electron_affinity_eV": 1.91, "ionisation_energy_hse06_eV": 8.58, "electron_affinity_hse06_eV": 1.67, "gap_at_face_eV": 4.94, "filled_surface_states_above_valence_top_eV": 0.5, "empty_surface_states_below_conduction_bottom_eV": 0.42, "tensile_surface_stress_averaged_over_directions_N_per_m": 1.3, "outer_atoms_move_out_from_slab_middle_A": {"O": 0.03}}, "ground_state": {"method": "r²SCAN", "program": "dft", "energy_above_hull_meV_per_atom": 6, "magnetic_order": "none"}, "notes_on_the_results": {"notes": ["The cut breaks 5.9 Al–O (1.92 to 2.06 Å), 5.9 Ca–O (2.34 to 2.39 Å) and 5.9 Mg–O (2.05 to 2.13 Å) bonds per nm², for the two new faces together.", "Another cut of this face gives 1.11 J/m².", "The remaining notes are on the crystal's structure and ground state.", "Learned potentials relaxed some other structures of this formula and put them higher, and DFT didn't calculate them, so one may still be lower."]}, "run_times": {"this_property": ["The learned potential PET-OMat, first guess at the structure, which DFT may not use (40 atoms): 11 s on 4 vCPUs (Intel Xeon).", "The learned potential PET-OMat, screening and relaxations of candidate slabs, 4 runs: from 2.2 min (at most 128 atoms, 1 face) to 15 min (at most 128 atoms, 12 faces) on 16 vCPUs, summing to 32 min.", "r²SCAN relaxation in a fixed cell, 8 runs (cell with vacuum): from 21 s (80 atoms, 6 k-points, 5 steps) to 83 s (120 atoms, 6 k-points, 7 steps) on 16 vCPUs, summing to 6.8 min.", "r²SCAN single point, 15 runs: from 7 s (40 atoms, 32 k-points) to 1.9 min (120 atoms, 16 k-points, cell with vacuum) on 16 vCPUs, summing to 9.7 min.", "r²SCAN single point with band energies, 6 runs: from 6 s (40 atoms, 18 k-points, bands at 1 k-point) to 2.4 min (120 atoms, 16 k-points, bands at 20 k-points, cell with vacuum) on 16 vCPUs, summing to 7.4 min.", "HSE06 single point with band energies (40 atoms, 18 k-points, bands at 1 k-point): 35 s on 16 vCPUs (Intel Xeon).", "HSE06 single point, 4 runs (80 atoms, 4 k-points, cell with vacuum): 44 s to 2.3 min each on 16 vCPUs, summing to 6.9 min.", "Together these used 17 vCPU-hours.", "These runs were for 4 cuts of its faces together."]}}